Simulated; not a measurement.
{"formula": "Li2Lu3Ge3", "space_group": "Cmcm", "property": "electric field gradients and quadrupole couplings", "method": {"name": "r²SCAN", "program": "dft", "known_error": "In our tests on 74 crystals, none a known magnet or with a U, 83 quadrupole couplings lay typically 10% from the measured ones, but small ones can be far off, and in four salts with nearly degenerate d orbitals Fe's Mössbauer splittings were mostly 1.6 to 3 times too large."}, "notes": ["The gradients are for atoms at rest. Vzz is the tensor's principal value of largest size. A coupling is the size of eQVzz/h, for the isotope's tabulated quadrupole moment Q (Stone, IAEA, INDC(NDS)-0833, 2021). A site's number counts its element's sites in the structure's order.", "Spin–orbit coupling is left out, which can move the gradients at and beside Lu. In our tests it moved some heavy elements' by next to nothing, and Bi's in Bi₂Se₃ by over half.", "The gradients are those of the magnetic state, whose order, uneven filling of the orbitals or slight distortion can give a site a gradient or an asymmetry that the structure's symmetry forbids. Where it makes a site's atoms differ, the largest is given. An NQR line leaves out the hyperfine field of that order, which would split it.", "The remaining notes are on the crystal's structure and ground state.", "r²SCAN can give a metal moments that are too large, or that the real one lacks, and can choose the wrong order."], "caution": "Some of these results are doubtful; see the notes after them.", "structure": {"cell": {"a": 4.115, "b": 11.046, "c": 13.795}, "sites": [["Li", "8f", 0, 0.2211, 0.0792], ["Lu", "4c", 0, 0.6389, 0.25], ["Lu", "8f", 0, 0.0712, 0.6173], ["Ge", "4c", 0, 0.3322, 0.25], ["Ge", "8f", 0, 0.4004, 0.5451]], "relaxed_in": "r²SCAN", "starting_structure": "a calculated one from the Materials Project"}, "values": {"sites": {"Li": {"Vzz_1e21_V_per_m2": -0.05, "asymmetry": 0.87, "Vzz_axis": "at 55° to its shortest bond (to Ge)", "isotope": "7Li", "quadrupole_coupling_size_MHz": 0.047, "highest_NQR_line_MHz": 0.026}, "Lu1": {"Vzz_1e21_V_per_m2": -8.39, "asymmetry": 0.7, "isotope": "175Lu", "quadrupole_coupling_size_MHz": 708, "highest_NQR_line_MHz": 144}, "Lu2": {"Vzz_1e21_V_per_m2": 13.2, "asymmetry": 0.21, "isotope": "175Lu", "quadrupole_coupling_size_MHz": 1110, "highest_NQR_line_MHz": 237}, "Ge1": {"Vzz_1e21_V_per_m2": -4.26, "asymmetry": 0.79, "isotope": "73Ge", "quadrupole_coupling_size_MHz": 20.2, "highest_NQR_line_MHz": 3.18}, "Ge2": {"Vzz_1e21_V_per_m2": 13.1, "asymmetry": 0.13, "isotope": "73Ge", "quadrupole_coupling_size_MHz": 62.1, "highest_NQR_line_MHz": 10.3}}}, "ground_state": {"method": "r²SCAN", "program": "dft", "energy_above_hull_meV_per_atom": 90, "magnetic_order": "ferromagnetic", "kind_of_order_is_decided_in_this_method": false}, "notes_on_the_results": {"notes": ["At Lu1, Lu2, Ge1 and Ge2, a coarser mesh of k-points may change the gradient by up to a quarter, or by 0.04 × 10²¹ V/m² where it is small.", "Where the asymmetry is near 1, Vzz's sign and axis say little.", "The remaining notes are on the crystal's structure and ground state.", "The magnetic order is undecided, since a rougher run with opposed spins, which are slight within the atomic spheres, ended near or below parallel spins and wasn't followed up."]}, "run_times": {"this_property": ["r²SCAN single point with electric field gradients, 2 runs (16 atoms, spin-polarised): 65 s (288 k-points) and 3.0 min (648 k-points) on 16 vCPUs (AMD EPYC)."]}}